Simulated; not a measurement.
{"formula": "SrSi7P10", "space_group": "P1", "property": "surface energy and band edges", "of": {"face": "(1 2 -1)", "terminations": ["Si, with 2 P at 1.87 Å beneath it as cut", "6 Si, with SrP8 at 0.68 Å beneath it as cut"]}, "method": {"name": "r²SCAN on a slab", "program": "dft"}, "notes": ["The cut parts a slightly buckled plane of atoms, and a face that ends in the whole plane can have very different values.", "The cut breaks 7.2 Si–P (2.25 to 2.30 Å) and 4.8 Sr–P (3.36 to 3.58 Å) bonds per nm², for the two new faces together.", "The slab's two sides differ, so its energy and stress are their means, and any pair of numbers is in the order of the terminations.", "The slab is bare and stoichiometric. A learned potential (PET-OMat) chose its cut."], "caution": "Some of these results are doubtful; see the notes after them.", "structure": {"cell": {"a": 6.185, "b": 8.095, "c": 8.193, "alpha": 106.77, "beta": 99.14, "gamma": 105.19}, "sites": [["Sr", "1a", -0.0001, 0.0031, 0.0009], ["Si", "1a", 0.0431, 0.8233, 0.4481], ["Si", "1a", 0.2342, 0.5837, 0.0865], ["Si", "1a", 0.4197, 0.2963, 0.7406], ["Si", "1a", 0.4875, 0.6384, 0.5226], ["Si", "1a", 0.5702, 0.0096, 0.363], ["Si", "1a", 0.6662, 0.3803, 0.1713], ["Si", "1a", 0.9501, 0.4617, 0.6196], ["P", "1a", 0.1027, 0.3513, 0.8182], ["P", "1a", 0.2136, 0.7252, 0.6468], ["P", "1a", 0.28, 0.092, 0.4569], ["P", "1a", 0.3508, 0.4269, 0.2509], ["P", "1a", 0.443, 0.8462, 0.081], ["P", "1a", 0.5452, 0.1608, 0.9139], ["P", "1a", 0.6722, 0.5546, 0.7285], ["P", "1a", 0.7579, 0.9046, 0.5586], ["P", "1a", 0.8392, 0.2518, 0.3473], ["P", "1a", 0.9161, 0.6389, 0.1644]], "relaxed_in": "r²SCAN", "starting_structure": "a calculated one from the Open Quantum Materials Database", "slab": {"atoms": 108, "thickness_A": 17.6, "surface_cell": {"a": 9.45, "b": 13.23, "gamma": 88.4}}}, "values": {"mean_surface_energy_J_per_m2": null, "ionisation_energy_eV": null, "electron_affinity_eV": null}, "ground_state": {"method": "r²SCAN", "program": "dft", "energy_above_hull_meV_per_atom": 0, "magnetic_order": "none"}, "notes_on_the_results": {"notes": ["As cut, the slab has an electric field inside, from a polar cut or from charge that passes between its sides, and it wasn't relaxed. Another termination of this face needn't have one. Such a field tilts a slab's levels, and makes its energy depend on its thickness. So its figures are unreliable, and none is given as a value.", "The remaining notes are on the crystal's structure and ground state.", "At its size, the gap in r²SCAN is typically 20 to 40% too narrow, by our tests, and can be under half the real one."], "on_the_method": {"known_error": "None applies, since it gives no value."}}, "run_times": {"this_property": ["The learned potential PET-OMat, first guess at the structure, which DFT may not use (18 atoms): 8 s on 4 vCPUs (Intel Xeon).", "The learned potential PET-OMat, screening and relaxations of candidate slabs, 5 runs (at most 128 atoms): from 73 s (1 face) to 13 min (20 faces) on 16 vCPUs, summing to 19 min.", "r²SCAN single point, 32 runs: from 9 s (18 atoms, 54 k-points) to 6.2 min (108 atoms, 27 k-points, cell with vacuum) on 16 vCPUs (AMD EPYC), summing to 66 min.", "r²SCAN single point (18 atoms, 36 k-points): 25 s on 4 vCPUs (AMD EPYC).", "r²SCAN relaxation in a fixed cell, 3 runs (cell with vacuum): from 47 s (72 atoms, 4 k-points, 9 steps) to 3.9 min (108 atoms, 15 k-points, 8 steps) on 16 vCPUs (AMD EPYC), summing to 6.8 min.", "HSE06 single point with band energies (18 atoms, 45 k-points, bands at 5 k-points): 31 s on 32 vCPUs (AMD EPYC).", "r²SCAN single point with band energies (18 atoms, 45 k-points, bands at 1 k-point): 8 s on 16 vCPUs (AMD EPYC).", "r²SCAN single point with band energies (18 atoms, 36 k-points, bands at 1 k-point): 25 s on 4 vCPUs (AMD EPYC).", "HSE06 single point (72 atoms, 6 k-points, cell with vacuum): 47 min on 16 vCPUs (AMD EPYC).", "Together these used 37 vCPU-hours.", "These runs were for 8 cuts of its faces together."]}}